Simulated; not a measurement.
{"material": "amorphous Al₃₈Si₂₈Sr₂₀Hf₁₄ oxynitride with 22% N", "nominal_atomic_percent": {"Al": 15.51, "Hf": 5.71, "N": 13.02, "O": 46.17, "Si": 11.43, "Sr": 8.16}, "how_its_cells_were_made": "The learned potential PET-MAD-S 1.6 cooled 6 melts of about 100 atoms (starting temperature 4100 to 4300 K) at 90 to 95 K/ps, with its pressure corrected to DFT's, to 45% of their starting temperature, and then to 300 K in a few ps. VASP, in r²SCAN+rVV10 without spin, then relaxed each glass's atoms and volume at 0 K. Springs kept the hot anions from pairing. So fast a quench leaves more disorder than a real glass has, and the composition may really crystallise or unmix.", "cell": "Number 6 of 6. One cell's values scatter about the glass's.", "atoms_in_the_cell": {"Al": 15, "Hf": 6, "N": 13, "O": 45, "Si": 11, "Sr": 8}, "structure": {"method": "A learned potential's quench, last relaxed in r²SCAN+rVV10 by our DFT code.", "cubic_cell_side_angstrom": 10.856, "positions_angstrom": {"Al": [[1.04, 7.06, 9.14], [1.45, 1.94, 7.94], [9.38, 6.43, 7.27], [8.11, 1.53, 1.06], [6.91, 0.57, 7.89], [5.64, 10.85, 10.23], [6.07, 0.22, 5.18], [2.84, 4.5, 9.2], [4.61, 2.13, 7.63], [7.23, 9.07, 2.99], [8.88, 0.9, 3.95], [8.55, 9.4, 5.55], [6.32, 3.24, 5.49], [0.23, 1.14, 1.6], [9.92, 0.62, 7.71]], "Hf": [[6.85, 6.41, 5.04], [4.86, 0.27, 2.13], [7.99, 9.46, 10.66], [0.77, 4.16, 3.32], [4.12, 8.35, 5.02], [6.91, 8.2, 7.57]], "N": [[10.31, 0.19, 2.99], [5.52, 1.52, 9.19], [6.57, 9.7, 9.11], [6.04, 6.37, 8.86], [2.66, 4.32, 0.18], [1.22, 5.83, 2.18], [5.66, 7.61, 6.15], [6.97, 0.09, 0.78], [6.04, 1.69, 6.49], [7.64, 10.4, 4.23], [0.67, 0.42, 8.59], [8.93, 2.53, 5.04], [8.33, 7.48, 6.17]], "O": [[6.35, 4.81, 6.48], [8.51, 7.11, 8.74], [1.56, 3.58, 8.48], [0.95, 10.82, 0.44], [4.32, 10.08, 0.15], [4.73, 3.51, 4.8], [9.56, 4.42, 2.99], [7.3, 7.29, 3.31], [4.81, 6.15, 4.14], [0.15, 6.94, 7.64], [8.11, 2.13, 2.75], [9.76, 8.77, 4.36], [3.0, 1.69, 7.13], [2.62, 4.5, 4.16], [9.78, 1.75, 0.6], [8.31, 5.27, 10.59], [2.55, 6.18, 8.72], [7.11, 10.06, 6.65], [2.87, 8.0, 6.45], [4.52, 10.21, 5.43], [4.19, 2.04, 1.24], [2.7, 7.88, 3.5], [9.75, 10.36, 6.43], [0.64, 6.63, 4.64], [8.76, 9.01, 1.9], [5.48, 9.14, 2.72], [0.6, 6.17, 10.57], [8.45, 1.16, 8.45], [7.26, 7.57, 0.17], [6.85, 3.78, 8.7], [1.07, 2.48, 2.45], [10.6, 2.22, 7.14], [4.35, 4.07, 8.07], [4.46, 4.49, 2.24], [9.41, 4.64, 6.98], [3.1, 6.99, 0.5], [0.44, 3.83, 5.3], [1.41, 8.78, 9.57], [5.5, 1.17, 3.75], [7.17, 4.3, 4.17], [0.36, 8.31, 2.41], [3.12, 10.81, 2.85], [9.82, 9.64, 9.96], [5.18, 3.95, 10.65], [7.43, 2.73, 0.07]], "Si": [[6.21, 2.91, 9.94], [1.95, 5.82, 0.64], [4.02, 3.59, 0.91], [1.28, 7.14, 3.27], [10.05, 9.4, 2.92], [5.85, 4.9, 8.04], [9.99, 3.35, 6.11], [0.52, 10.19, 9.85], [4.18, 4.67, 3.84], [8.46, 3.45, 3.66], [7.48, 6.41, 9.85]], "Sr": [[9.4, 6.46, 1.56], [1.97, 5.52, 6.37], [5.26, 6.89, 1.68], [3.14, 1.53, 4.58], [0.68, 8.8, 6.08], [2.44, 9.2, 1.31], [9.46, 3.34, 9.56], [3.9, 8.21, 8.98]]}}, "density": {"method": "The volume that VASP's r²SCAN+rVV10 gave after the learned potential's quench.", "known_error": "It was 4% from the measured density (root mean square) in 45 oxide glasses and dense films.", "g_per_cm3": 4.4}, "thermal_conductivity": {"method": "Calculated by the harmonic theory of Allen and Feldman, in r²SCAN+rVV10 without spin, by our plane-wave PAW DFT code. That relaxed the cell's atoms again at its volume, to 0.003 eV/Å, and found its force constants by perturbation theory, at 500 eV and Γ. They were interpolated to 4×4×4 wavevectors, with the long-ranged forces of the Born charges. A mode's diffusivity sums its couplings to the others by the heat flux, and we gave that sum's delta function a Gaussian's standard deviation of 1.4 meV, which is four spacings of the lower half of the modes. The modes have Bose–Einstein statistics, and the structure is frozen at every temperature. Anharmonicity, the long free paths of sound waves, any electrons' heat and a film's interfaces are left out.", "known_error": "It usually reads low, and it failed its check on films. For about 55 bulk oxide glasses at room temperature, it gave a median 0.8 of the measured value, and 0.65 to 1.1 for eight in ten. About a quarter of those were measured as diffusivities, which we multiplied by our own heat capacities. For 19 oxide and nitride films the median was 0.8 too, but that range was 0.5 to 1.6, and it predicted the changes between one laboratory's films no better than assuming none. In–Zn and In–Ga–Zn oxides read 0.45 to 0.75, and no oxide of Hf or Zr could be checked. Other temperatures are nearly unchecked, and the cold values can be much lower still, as Si₃N₄'s was at 100 K.", "at_300_k_w_per_m_k": 0.752, "along_x_y_and_z_at_300_k_w_per_m_k": [0.728, 0.76, 0.767], "by_temperature_w_per_m_k": {"100 K": 0.359, "150 K": 0.507, "200 K": 0.614, "250 K": 0.693, "300 K": 0.752, "400 K": 0.83, "500 K": 0.876, "600 K": 0.905}}, "dielectric_response": {"method": "Perturbation theory in r²SCAN+rVV10 by our DFT code, on a shifted 2×2×2 mesh, with the ions' part from the harmonic modes at Γ. One soft mode can dominate that part in a cell.", "known_error": "These weren't themselves checked against measurements. In 356 oxide cells both constants were a median 2% above those of a method in VASP, whose static constant erred by about 25% against measured oxides. That one was 1.6 to 1.8 times too high for five of nine films with much La or Zr, and only 0.4 to 0.6 of the four highest measured constants, those of Nb₂O₅, SrTa₂O₆, LaLuO₃ and a bismuth borate.", "electronic_dielectric_constant": 3.27, "static_dielectric_constant": 10.2, "mean_born_charges_e": {"Al": 2.66, "Hf": 4.18, "N": -2.33, "O": -2.01, "Si": 3.22, "Sr": 2.54}}, "run_times": ["r²SCAN+rVV10 relaxation, perturbation theory with a field and Allen–Feldman sums in our DFT code (98 atoms): 488 s on 16 vCPUs (AMD EPYC)."]}